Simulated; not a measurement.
{"formula": "BaLu2O4", "space_group": "Fd-3m", "property": "refractive index and optical absorption", "method": {"name": "r²SCAN by independent particles, moved to HSE06's gap, without excitons, local fields, phonons or spin–orbit coupling", "program": "dft", "known_error": "In our tests on 54 crystals with direct gaps over 1.2 eV, it missed the refractive index measured below the gap by 3% on average, while Abbe numbers were about a quarter too high, and absorption near the edge was often only half the measured."}, "notes": ["r²SCAN puts lutetium's filled 4f level too high, so it may form the valence top here or mix into it, where a real crystal's doesn't.", "The remaining notes are on the crystal's structure and ground state.", "The gap in r²SCAN is typically 20 to 30% too narrow, by our tests."], "caution": "Some of these results are doubtful; see the notes after them.", "structure": {"origin_choice": 2, "cell": {"a": 9.787}, "sites": [["Ba", "8a", 0.125, 0.125, 0.125], ["Lu", "16d", 0.5, 0.5, 0.5], ["O", "32e", 0.2714, 0.2714, 0.2714]], "relaxed_in": "r²SCAN", "starting_structure": "a calculated one from the Open Quantum Materials Database"}, "values": {"refractive_index_at_long_wavelengths": 1.9, "electronic_permittivity": 3.62, "refractive_index_at_589_nm": 1.93, "abbe_number": 40, "onset_of_direct_absorption_at_1_per_μm_eV": 4.95, "onset_above_band_gap_eV": 0.51, "onset_of_direct_absorption_at_10_per_μm_eV": 6.06, "direct_absorption_at_589_nm_per_μm": 0, "efficiency_of_an_ideal_solar_cell_0.5_μm_thick_by_direct_absorption_percent": 0.0}, "ground_state": {"method": "r²SCAN", "program": "dft", "energy_above_hull_meV_per_atom": 45, "magnetic_order": "none"}, "notes_on_the_results": {"notes": ["Every transition is moved up by 1.22 eV, which makes the least direct gap 4.93 eV, as in HSE06. The band gap in HSE06 is 4.44 eV, and without phonons nothing is absorbed between the two.", "The transition across r²SCAN's least direct gap, at Γ, is allowed: its Kane energy 2|p|²/m is 2.97 eV, as a mean over polarisations. That is summed over the 3 transitions within about 0.03 eV of the lowest.", "Up to 12 eV, the mean ε₂, smoothed, has peaks of 4.2 at 8.4 eV, 4.9 at 9.4 eV and 4.3 at 10.5 eV.", "Spin–orbit coupling, which is left out, narrows the band gap by 0.08 eV, and may move the onsets by as much.", "The onsets share the error of HSE06's gap. In our tests on crystals other than halides to which it gave 4 to 6 eV, HSE06 missed 14 measured band gaps by 0.4 eV on average, nearly always too narrow, and 28 edges of absorption by as much, either way.", "The remaining notes are on the crystal's structure and ground state.", "Another structure of this formula, one from the Materials Project in space group Pnma, lies 45 meV per atom below the crystal."]}, "run_times": {"this_property": ["HSE06 single point with band energies (14 atoms, 3×3×3 k-mesh, bands at 3 k-points): 18 s on 16 vCPUs (AMD EPYC).", "r²SCAN single point with independent-particle optics, 2 runs (14 atoms, 4×4×4 k-mesh): 15 s (1 k-point for the optics, 57 empty bands) and 2.7 min (78 empty bands) on 4 vCPUs (AMD EPYC).", "Together these used 17 vCPU-minutes."]}}